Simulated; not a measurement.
{"formula": "Y2Ta4Zn3N3", "space_group": "C2/c", "property": "plasma frequency and Fermi velocity", "method": {"name": "r²SCAN", "program": "The DFT code and BoltzTraP2 26.3.1", "known_error": "In our tests on 28 metals, its plasma frequencies missed the measured ones by 13% in the median and were mostly too high, most of all in the magnets Fe and FeSn, at 1.7 and 2.6 times the measured."}, "notes": ["BoltzTraP2 interpolated the bands from 3383 irreducible k-points. The sums over the Fermi surface are at 300 K, without spin–orbit coupling. The plasma frequency is Drude's, unscreened. All electrons are taken to have one mean free path λ, which isn't calculated. Correlations that make electrons heavier are left out."], "values": {"plasma_frequency_eV": 2.14, "rms_fermi_velocity_1e5_m_per_s": 2.41, "resistivity_times_mean_free_path_1e-16_ohm_m2": 27.9, "lowest_plasma_frequency_eV": 2.06, "highest_plasma_frequency_eV": 2.25, "resistivity_times_mean_free_path_along_best_axis_1e-16_ohm_m2": 25.8, "resistivity_times_mean_free_path_along_worst_axis_1e-16_ohm_m2": 30.2}, "structure": {"cell": {"a": 9.571, "b": 5.523, "c": 14.013, "beta": 103.35}, "sites": [["Y", "8f", 0.0407, 0.0803, 0.883], ["Ta", "8f", 0.1103, 0.4093, 0.0802], ["Ta", "8f", 0.2264, 0.4196, 0.4199], ["Zn", "4e", 0, 0.4288, 0.25], ["Zn", "8f", 0.2451, 0.1595, 0.2511], ["N", "4c", 0.25, 0.25, 0], ["N", "8f", 0.0826, 0.2487, 0.5002]], "relaxed_in": "r²SCAN", "starting_structure": "a calculated one from the Open Quantum Materials Database"}, "ground_state": {"method": "r²SCAN", "program": "dft", "energy_above_hull_meV_per_atom": 148, "magnetic_order": "none"}, "notes_on_the_results": {"notes": ["The plasma frequency is 2.25 eV at 20° from [10−1], 2.10 along b and 2.06 at 2° from [101], with a root mean square of 2.14. On their own k-mesh, these sums have 0.45 states per eV and atom at the Fermi level.", "The resistivity times λ is 25.8 × 10⁻¹⁶ Ω m² at 9° from [10−1], 28.1 along b and 30.2 at 13° from [101], with a harmonic mean of 27.9."]}, "run_times": {"this_property": ["r²SCAN single point with band energies, 14 runs (24 atoms, 144 k-points): from 52 s (bands at 64 k-points) to 2.7 min (bands at 677 k-points) on 16 vCPUs (Intel Xeon), summing to 23 min.", "BoltzTraP2, band interpolation and Boltzmann transport, 4 runs (24 atoms, 9 bands): from 3 s (164 irreducible k-points) to 7 s (1,214 irreducible k-points) on 4 vCPUs (AMD EPYC), summing to 17 s.", "BoltzTraP2, band interpolation and Boltzmann transport (24 atoms, 9 bands, 3,383 irreducible k-points): 31 s on 32 vCPUs (AMD EPYC).", "Together these used 6.5 vCPU-hours."]}}